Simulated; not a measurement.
{"formula": "ZrSi", "space_group": "Pnma", "property": "relaxed structure and ground state", "method": {"name": "vdW-DF3-opt2", "program": "VASP 6.6.1", "in_general": "The crystal is relaxed with density functional theory in VASP, a plane-wave PAW code, using vdW-DF3-opt2, a nonlocal van der Waals functional, with spin. DFT starts from a learned potential's guess (PET-MAD or PET-OMat) where that lies near the starting structure, and from the starting structure too where the guess goes far. A few collinear magnetic orders are tried wherever a moment survives, and the relaxation keeps the starting symmetry unless such an order lowers it. All this is at 0 K, for perfectly ordered crystals, without zero-point energy, spin–orbit coupling or a Hubbard U. VASP gives the energies, forces and stresses, and our own optimiser moves the atoms and the cell, with the stress corrected for the finite cutoff."}, "structure": {"cell": {"a": 6.992, "b": 3.785, "c": 5.304}, "sites": [["Zr", "4c", 0.1758, 0.25, 0.1254], ["Si", "4c", 0.0433, 0.25, 0.6392]], "relaxed_in": "vdW-DF3-opt2", "starting_structure": "a calculated one from the Materials Project", "before_relaxation": {"space_group": "Pnma", "cell": {"a": 7.007, "b": 3.793, "c": 5.317}, "sites": [["Zr", "4c", 0.1752, 0.25, 0.1246], ["Si", "4c", 0.0427, 0.25, 0.6369]]}}, "values": {"volume_Å3_per_atom": 17.55, "density_g_per_cm3": 5.65, "formation_energy_eV_per_atom": -0.955, "band_gap_eV": 0.0, "magnetic_order": "none"}, "notes_on_the_results": {"notes": ["Relaxed ZrSi: space group Pnma, 8 atoms in the primitive cell, 17.55 Å³ per atom, 5.65 g/cm³", "Neighbours: Zr has 7 Si at 2.73 to 2.93 Å and 6 Zr (2 at 3.38 and 4 at 3.42 Å). Si has 2 Si at 2.48 Å (100° apart) and 7 Zr at 2.73 to 2.93 Å.", "Formation energy: −0.955 eV per atom, from hcp Zr (space group P6_3/mmc) and Si (space group Fd-3m).", "Magnetism: no moments. No lower state came from starting with parallel spins.", "Band gap (vdW-DF3-opt2): none, as the valence and conduction bands overlap, by at least 0.60 eV. The density of states at the Fermi level, averaged over about 0.1 eV, is 0.24 per eV per atom."]}, "run_times": {"this_calculation": ["VASP, vdW-DF3-opt2 single point, 4 runs (8 atoms): from 34 s (168 k-points, light settings) to 68 s (320 k-points) on 16 vCPUs (AMD EPYC), summing to 3.4 min.", "The learned potential PET-OMat, finite-difference Hessian to precondition DFT's relaxation, 2 runs (8 atoms): 8 to 10 s each on 4 vCPUs (AMD EPYC).", "VASP, vdW-DF3-opt2 relaxation, 2 runs (8 atoms): 2.4 min (144 k-points, 4 steps) and 2.4 min (320 k-points, 3 steps) on 16 vCPUs (AMD EPYC).", "VASP, vdW-DF3-opt2 single point with band energies (8 atoms, 320 k-points, bands at 709 k-points): 4.8 min on 16 vCPUs (AMD EPYC).", "Together these used 3.5 vCPU-hours."]}}